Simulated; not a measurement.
{"formula": "C10H8CdCl2I2N2", "space_group": "P2_1/c", "property": "refractive index and optical absorption", "method": {"name": "r²SCAN+rVV10 by independent particles, moved to HSE06's gap, without excitons, local fields, phonons or spin–orbit coupling", "program": "dft", "known_error": "In our tests on 54 crystals with direct gaps over 1.2 eV, it missed the refractive index measured below the gap by 3% on average, while Abbe numbers were about a quarter too high, and absorption near the edge was often only half the measured."}, "notes": ["Local fields would lower the index and the absorption most for light polarised perpendicular to its chains. If p, d or f levels of I form a band edge, spin–orbit coupling mixes them, which can brighten a weak or forbidden transition, though not one that parity forbids, and can shrink the spread between polarisations.", "The onsets share the error of HSE06's gap. In our tests on 150 semiconductors to which it gave 1 to 4 eV, HSE06 missed the measured gap by 0.3 eV on average, and was up to about 1 eV too narrow in ionic ones.", "The remaining notes are on the crystal's structure and ground state.", "The gap in r²SCAN+rVV10 is typically 20 to 30% too narrow, by our tests."], "caution": "Some of these results are doubtful; see the notes after them.", "structure": {"cell": {"a": 4.112, "b": 15.01, "c": 11.999, "beta": 92.63}, "sites": [["N", "4e", 0.0082, 0.1587, 0.0443], ["H", "4e", -0.0307, 0.0894, 0.6127], ["H", "4e", 0.2345, 0.7032, 0.7555], ["H", "4e", 0.1952, 0.636, 0.3044], ["H", "4e", 0.2166, 0.1943, 0.897], ["Cd", "2a", 0, 0, 0], ["C", "4e", 0.1304, 0.7235, 0.8328], ["C", "4e", -0.0187, 0.16, 0.5942], ["C", "4e", 0.1108, 0.687, 0.36], ["C", "4e", 0.118, 0.2191, 0.9734], ["C", "4e", 0.1108, 0.1903, 0.4964], ["I", "4e", 0.5112, 0.5314, 0.6739], ["Cl", "4e", 0.2648, 0.1162, 0.4016]], "relaxed_in": "r²SCAN+rVV10", "starting_structure": "a measured one from the Crystallography Open Database"}, "values": {"refractive_index_at_long_wavelengths": 1.86, "electronic_permittivity": 3.46, "refractive_index_at_589_nm": 1.91, "refractive_index_at_589_nm_by_polarisation": {"at 28° from a": 1.74, "along b": 1.95, "at 26° from c": 2.03}, "birefringence_at_long_wavelengths": 0.267, "birefringence_at_589_nm": 0.293, "abbe_number": 22, "onset_of_direct_absorption_at_1_per_μm_eV": 4.09, "onset_above_band_gap_eV": 0.53, "onset_of_direct_absorption_at_10_per_μm_eV": 4.91, "direct_absorption_at_589_nm_per_μm": 0, "efficiency_of_an_ideal_solar_cell_0.5_μm_thick_by_direct_absorption_percent": 0.1}, "ground_state": {"method": "r²SCAN+rVV10", "program": "dft", "energy_above_hull_meV_per_atom": 305, "magnetic_order": "none"}, "notes_on_the_results": {"notes": ["Every transition is moved up by 0.76 eV, which makes the least direct gap 3.77 eV, as in HSE06. The band gap in HSE06 is 3.56 eV, and without phonons nothing is absorbed between the two.", "The transition across r²SCAN+rVV10's least direct gap, at Γ, is weak: its Kane energy 2|p|²/m is 0.07 eV, as a mean over polarisations. That is summed over the 2 transitions within about 0.03 eV of the lowest. The first transition at that point whose mean Kane energy is 1 eV or more lies 1.57 eV higher.", "Direct absorption that is under 1 per μm, but can still matter in a thick piece, begins at the least direct gap of 3.77 eV.", "Some polarisation reaches 1 per μm at 4.08 eV, and at 4.27 eV all of them do, a spread of 0.20 eV. The first polarisation lies at 24° from c and the last at 32° from a, 79° apart.", "Up to 11 eV, the mean ε₂, smoothed by 0.1 eV, has 6 peaks, of which the lowest in energy and the most prominent are 3.6 at 5.2 eV, 4.6 at 5.8 eV, 5.3 at 6.7 eV and 3.5 at 7.9 eV.", "Spin–orbit coupling, which is left out, narrows the least direct gap by 0.10 eV, and may move the onsets by as much.", "The remaining notes are on the crystal's structure and ground state.", "Its cell's c ends 8% shorter than in the measured structure from which it began. The calculation leaves out thermal and zero-point expansion."]}, "run_times": {"this_property": ["HSE06 single point with band energies (50 atoms, 12 k-points, bands at 7 k-points): 54 s on 32 vCPUs (AMD EPYC).", "r²SCAN+rVV10 single point with independent-particle optics (50 atoms, 24 k-points, 12-point k-mesh for the optics, 281 bands, k·p interpolation between the k-points): 68 s on 16 vCPUs (AMD EPYC).", "r²SCAN+rVV10 single point with independent-particle optics (50 atoms, 24 k-points, 1 k-point for the optics, 80 empty bands): 37 s on 16 vCPUs (AMD EPYC).", "Together these used 57 vCPU-minutes."]}}